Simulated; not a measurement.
{"formula": "Cs2Co3S4", "space_group": "Ibam", "property": "refractive index and optical absorption", "method": {"name": "r²SCAN by independent particles, moved to HSE06's gap, without excitons, local fields, phonons or spin–orbit coupling", "program": "dft", "known_error": "We have no test on magnets, and in our tests on 54 other crystals with direct gaps over 1.2 eV, it missed the refractive index measured below the gap by 3% on average."}, "notes": ["HSE06 can open a false gap in a magnetic chalcogenide, pnictide or intermetallic compound of V, Cr, Fe, Co or Ni that is really a metal, or make a real gap far too wide: in one of our tests three times the measured one.", "The onsets share the error of HSE06's gap. In our tests on 44 magnetic insulators of 3d metals, HSE06 missed the measured gap, mostly an edge of absorption, by 0.7 eV on average, and was usually too wide.", "Coordinates of k are in the reciprocal axes of the conventional cell.", "The remaining notes are on the crystal's structure and ground state.", "r²SCAN's large moments can open a gap in a chalcogenide or pnictide of Fe, Co or Ni that is really a metal, as FeSe is, though a real gap may also be over twice as wide.", "r²SCAN can choose the wrong magnetic order, or give one to a crystal that really has none."], "caution": "Some of these results are doubtful; see the notes after them.", "structure": {"cell": {"a": 5.679, "b": 11.233, "c": 13.86}, "sites": [["Cs", "8j", 0.2357, 0.3789, 0], ["Co", "4a", 0, 0, 0.25], ["Co", "8g", 0, 0.2656, 0.25], ["S", "16k", 0.2233, 0.133, 0.1616]], "relaxed_in": "r²SCAN", "starting_structure": "a measured one from the Crystallography Open Database"}, "values": {"refractive_index_at_long_wavelengths": 2.19, "electronic_permittivity": 4.79, "refractive_index_at_589_nm": 2.32, "refractive_index_at_589_nm_by_polarisation": {"along a": 2.43, "along b": 2.43, "along c": 2.09}, "birefringence_at_long_wavelengths": 0.239, "birefringence_at_589_nm": 0.336, "abbe_number": 9.3, "onset_of_direct_absorption_at_1_per_μm_eV": 2.96, "onset_above_band_gap_eV": 0.36, "onset_of_direct_absorption_at_10_per_μm_eV": 3.1, "direct_absorption_at_589_nm_per_μm": 0, "efficiency_of_an_ideal_solar_cell_0.5_μm_thick_by_direct_absorption_percent": 4.3}, "ground_state": {"method": "r²SCAN", "program": "dft", "energy_above_hull_meV_per_atom": 0, "magnetic_order": "antiferromagnetic"}, "notes_on_the_results": {"notes": ["Every transition is moved up by 2.00 eV, which makes the least direct gap 2.96 eV, as in HSE06. The band gap in HSE06 is 2.61 eV, and without phonons nothing is absorbed between the two.", "The transition across r²SCAN's least direct gap, at a point near k = (0, 0.46, 0), is weak: its Kane energy 2|p|²/m is 0.06 eV, as a mean over polarisations (0.17 along a, 0.00 along b and 0.00 along c). No transition at that point up to 3.0 eV higher has a mean Kane energy of 1 eV.", "Some polarisation reaches 1 per μm at 2.96 eV, and at 3.12 eV all of them do, a spread of 0.15 eV. By axis, it is first reached at 2.96 eV along a, 3.06 eV along b and 3.12 eV along c.", "Up to 10 eV, the mean ε₂, smoothed, has peaks of 3.3 at 3.9 eV and 5.5 at 8.2 eV.", "Sunlight (AM1.5G) offers 5.0 mA/cm² above the band gap of 2.61 eV, of which a film 500 nm thick on a mirror, with no reflection at its front, absorbs 2.1 by direct transitions. With only the radiative loss of a perfect absorber with that gap, a film's efficiency would be 4.3%. With so indirect a gap a real film also absorbs with a phonon's help, as silicon does, and could be far more efficient. That is as uncertain as the absorption near the edge.", "The shift exceeds the gap that it corrects, so the strength of the absorption near the edge is uncertain. Where that absorption is strong, the index is uncertain too, even at long wavelengths. In a magnet one shift for all transitions is crude, and those within an ion's own shell, which colour many such crystals, are missing.", "The remaining notes are on the crystal's structure and ground state.", "Learned potentials relaxed some other structures of this formula and put them higher, and DFT didn't calculate them, so one may still be lower.", "A non-collinear magnetic order, of which none was calculated, is likely to be lower."]}, "run_times": {"this_property": ["HSE06 single point with band energies (18 atoms, 24 k-points, bands at 5 k-points, spin-polarised): 3.4 min on 16 vCPUs (AMD EPYC).", "r²SCAN single point with independent-particle optics, 2 runs (18 atoms, 96 k-points, spin-polarised): 79 s (1 k-point for the optics, 57 empty bands) and 17 min (111 empty bands) on 16 vCPUs (AMD EPYC).", "Together these used 5.8 vCPU-hours."]}}